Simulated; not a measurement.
{"fragment": "CH2CCHCH", "formula": "C4H4", "face": "PtSi(011)", "about": "Part of a network of reactions for the thermal atomic layer deposition of PtSi on itself. The slab was cut from the crystal at rev-vdW-DF2's lattice (a = 5.657, b = 3.626, c = 5.967 Å), and is 8.2 Å thick, with its lowest 50% of atoms held and Si outermost. In rev-vdW-DF2 it had the lowest surface energy of 37 endings of 9 low-index faces that aren't polar, each in its smallest cell, at chemical potentials midway between those of the film's equilibria with its two neighbouring solids. In rev-vdW-DF2's tests of this slab with Cl, CO and an adatom, a finer k-mesh than the energies' moved an energy of adsorption by up to 0.02 eV (1.4%), and more held layers by 0.11 eV (9.7%), where the percentages are of those energies' mean size.", "method": "Plane-wave PAW DFT. rev-vdW-DF2 made the structures and vibrations, from starts that learned potentials proposed, and r²SCAN+rVV10, optB88-vdW and RPBE are single points on those structures. optB88-vdW is close kin to rev-vdW-DF2, so their agreement shows little, and RPBE has no dispersion, so it binds large fragments too weakly. A star marks what is adsorbed. Each fragment is alone in its cell on a clean face, where a film that grows is crowded and rough. Energies are electronic, with no zero-point energy unless they say so. The slab is Pt48Si48, with its lowest 48 atoms held, in a cell of 1.58 nm² by 25 Å, with a dipole correction. Its k-mesh is 2×2 shifted for structures and 2×2 shifted for energies, which are extrapolated from a Gaussian smearing of 0.2 eV. Each energy had a search for lower electronic states. rev-vdW-DF2's also tested for a magnet, and the other methods have spin only where it found one. Free molecules and solids were relaxed in rev-vdW-DF2 too, in cells and meshes of their own, and each method has one cutoff for them and the slab. Atoms count as bonded within 1.22 times the sum of their covalent radii plus 0.1 Å, and hollows of different stacking aren't told apart. Wavenumbers are with the slab held still, so by the reduced mass the stretch of a bond to one of its atoms is too low, by up to about half where that atom is much the lighter.", "search": "The learned potential PET-MAD relaxed 112 starts, which were made by docking it at random sites. It then tried 64 changes to the lowest. Another learned potential relaxed 144 more starts. DFT relaxed 2 of the proposed structures.", "known_errors": ["Against 9 binding energies of H, O and small molecules on Ru, Rh and Ir, derived from measurements, the mean absolute error was 0.33 eV (29% of the mean size) in rev-vdW-DF2, 0.49 (43%) in r²SCAN+rVV10, 0.33 (29%) in optB88-vdW and 0.29 (25%) in RPBE. In rev-vdW-DF2, all of them were too strong. RPBE's error is mostly that of NH₃ and two alkanes, which it binds too weakly or not at all. In rev-vdW-DF2, 7 differences between them of over 0.2 eV (0.61 on average) were 25% off, and 100% had the right sign. So rev-vdW-DF2 missed our pass mark (0.2 eV and 25%, with differences under 50% off and 85% right in sign). Trends between faces are barely tested. No measured case had a halogen, a precursor or a large ligand, or was on Mo or a compound.", "A random 75 early fragments were searched again, about three times as hard and from another seed. In rev-vdW-DF2 that found a state over 0.1 eV lower (3% of a mean formation energy) in 6 of them, by at most 0.8 eV. The larger ones among them had had about 50 to 65 starts on PET-MAD, where later ones have 112."], "first_starts_that_became_something_else_on_PET-MAD": {"cyclo[C(CH2)CHCH]*": 3, "CH2CCCH* + H*": 1}, "formation_energy_eV": {"reaction": "4 CH4(g) → CH2CCHCH* + 6 H2(g)", "rev-vdW-DF2": 3.85, "r²SCAN+rVV10": 4.15, "optB88-vdW": 3.75, "RPBE": 4.76, "range": "1.01 eV, 24% of their mean size (0.40 eV without RPBE)", "signs": "agree"}, "in_rev-vdW-DF2": {"bonded": "C to 1 Si (×2)", "bonds_to_the_slab_Å": {"C1–Si(s)": [1.86], "C5–Si(s)": [1.89]}, "own_bonds_Å": {"C1–H2": 1.1, "C1–C3": 1.36, "C3–H4": 1.1, "C3–C5": 1.47, "C5–C6": 1.35, "C6–H7": 1.09, "C6–H8": 1.09}, "bader_charge_e": -1.3, "bader_charges_e": {"C1": -0.73, "H2": 0.04, "C3": -0.01, "H4": 0.03, "C5": -0.66, "C6": -0.04, "H7": 0.03, "H8": 0.04}, "work_function_eV": {"clean": 5.07, "with_it": 4.68}, "largest_move_of_a_slab_atom_Å": 0.13, "structure_Å": "C1 0.00 0.00 1.76; H2 0.71 0.48 2.44; C3 -0.96 -0.77 2.34; H4 -0.93 -0.80 3.44; C5 -2.06 -1.58 1.79; C6 -2.99 -2.08 2.64; H7 -2.93 -1.89 3.72; H8 -3.82 -2.69 2.29; Si(s) 0.15 0.43 -0.05; Si(s) -2.18 -2.00 -0.04"}, "run_times": ["a search for a fragment's poses with the learned potential PET-MAD (104 atoms): 559 s on 16 vCPUs (AMD EPYC).", "relaxations with a learned potential, and not DFT (104 atoms): 32 s on one shared H100.", "rev-vdW-DF2 relaxation of a slab, 3 runs (96 to 104 atoms): 43 to 277 s each on 16 vCPUs (AMD EPYC, Intel Xeon).", "rev-vdW-DF2 single point on a slab, with a search for lower electronic states, 3 runs (96 to 104 atoms): 25 to 295 s each on 16 vCPUs (AMD EPYC).", "r²SCAN+rVV10 single point on a slab, with a search for lower electronic states, 2 runs (96 to 104 atoms): 137 to 213 s each on 16 vCPUs (AMD EPYC).", "optB88-vdW single point on a slab, with a search for lower electronic states, 2 runs (96 to 104 atoms): 42 to 92 s each on 16 vCPUs (AMD EPYC, Intel Xeon).", "RPBE single point on a slab, with a search for lower electronic states, 2 runs (96 to 104 atoms): 25 to 86 s each on 16 vCPUs (AMD EPYC, Intel Xeon).", "rev-vdW-DF2 force constants of an adsorbate by finite differences in the DFT code, 2 runs (104 atoms): 648 to 703 s each on 16 vCPUs (AMD EPYC)."]}